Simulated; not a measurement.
{"formula": "Zr(HPO4)2·H2O", "space_group": "P2_1/c", "property": "point defect", "of": {"defect": "Fe on Zr's site"}, "method": {"name": "r²SCAN+rVV10 supercell at one k-point, searched from several starting structures in PBEsol, corrected for its size, and set against HSE06's band edges", "program": "VASP 6.6.1, with our DFT code for the band edges and the permittivity, and pydefect 0.10.1 for the correction", "known_error": "Twenty-nine levels of Ti to Cu, nearly all in tetrahedral semiconductors, were 0.2 eV from measured ones on average, but both in gaps of over 3.5 eV were 0.8 too high; formation energies were 0.5 eV off for Schottky and Frenkel pairs, nearly all in halides, and a like calculation of neutral oxygen vacancies was 0.8 eV off."}, "notes": ["Charges from +2 to −4 were calculated, in a supercell of 128 atoms whose images lie 10.3 Å apart. There, at one mean-value k-point, away from Γ, VASP relaxed 22 defect structures with PBEsol, and then, with r²SCAN+rVV10, the best at each charge that the defect held. A relaxation stops, often at its first step in the second functional, once it is predicted to gain under 4 meV more in the first or 8 meV in the second, and that gain is counted. One that runs out of steps may have up to 50 meV left. The size correction (after Kumagai and Oba) uses a static permittivity of 5.5 to 8.4 by axis.", "Only the nearest neighbours are listed, so longer bonds may be left out.", "The remaining notes are on the crystal's structure and ground state.", "The gap in r²SCAN+rVV10 is typically 20 to 30% too narrow, by our tests."], "caution": "Some of these results are doubtful; see the notes after them.", "values": {"stable_charges": null, "transition_levels": null, "formation_energy_with_fermi_level_at_valence_band_top_eV": null, "formation_energy_with_fermi_level_in_mid_gap_eV": null}, "structure": {"cell": {"a": 8.9, "b": 5.168, "c": 16.02, "beta": 111.43}, "sites": [["Zr", "4e", 0.24, 0.2455, 0.487], ["H", "4e", 0.1635, 0.0747, 0.2412], ["H", "4e", 0.2012, 0.6153, 0.2521], ["H", "4e", 0.3114, 0.7207, 0.831], ["H", "4e", 0.4251, 0.7374, 0.7307], ["P", "4e", -0.0044, 0.7452, 0.3827], ["P", "4e", 0.4718, 0.7393, 0.6067], ["O", "4e", 0.0504, 0.0251, 0.4017], ["O", "4e", 0.1025, 0.238, 0.2211], ["O", "4e", 0.1149, 0.1637, 0.0686], ["O", "4e", 0.1405, 0.5631, 0.406], ["O", "4e", 0.2642, 0.7258, 0.766], ["O", "4e", 0.3274, 0.5835, 0.0625], ["O", "4e", 0.3785, 0.1633, 0.4091], ["O", "4e", 0.4324, 0.038, 0.0723], ["O", "4e", 0.482, 0.2466, 0.7896]], "relaxed_in": "r²SCAN+rVV10", "starting_structure": "a calculated one from the Materials Project"}, "ground_state": {"method": "r²SCAN+rVV10", "program": "our DFT code", "energy_above_hull_meV_per_atom": 0, "magnetic_order": "none"}, "notes_on_the_results": {"notes": ["The perfect crystal gains by a distortion that a defect or a carrier set off in another calculation, so it is probably unstable at 0 K, and these numbers are for the undistorted form.", "The band edges are HSE06's, by our DFT code, 6.8 eV apart. Aligned by the mean electrostatic potential, HSE06's valence-band top lies 0.84 eV below r²SCAN+rVV10's, and its conduction-band bottom 0.43 eV above r²SCAN+rVV10's, whose gap is 5.56 eV with the supercell's settings. Unless it is said below, a deep level stays put while those edges move, so its depth changes by that edge's shift.", "The defect's levels aren't settled, since at a charge of +2, +1, 0, −2 and −4 a run didn't finish or didn't settle, and at a charge of −1 the whole cell rearranged. Started from the same rearrangement, the perfect supercell gains nothing that matters in PBEsol, so the rearrangement is the defect's own, and reaches too far for this cell.", "The study goes on without counting those runs of the defect, so none of the numbers below is settled. That leaves no calculated state at a charge of +2, +1, −2 and −4, though one there may be stable. It may lie far lower, so any formation energy below may be far too high, and any charge beyond those that were calculated is a guess. As the Fermi level rises through the gap, the defect's charge goes from 0 to −1. (0/−1) lies 2.71 eV above the valence-band top and 4.12 eV below the conduction-band bottom.", "At a charge of −1, with three unpaired electrons and 90% of the atoms' spin on one Fe, it has 6 O at 1.91 to 2.07 Å, where Zr had 6 O at 2.06 to 2.09 Å. At a charge of 0, with two unpaired electrons and 91% of the atoms' spin on one Fe, it has 6 O at 1.88 to 1.93 Å, where Zr had 6 O at 2.06 to 2.09 Å.", "Formation energy, not settled: 1.55 eV with the Fermi level in mid-gap (2.26 eV at the valence-band top and −1.86 eV at the conduction-band bottom), under the conditions of growth that favour the defect most, with chemical potentials, counted from the elements at 0 K, of −3.13 eV for Fe and −10.20 eV for Zr, in equilibrium with O₂ gas at 1000 K and 1 bar, solid (H₃PO₄)₂·H₂O from the Materials Project, solid FePO₄·H₂O from the Materials Project and solid FeHP₂O₇ from the Materials Project. Where the energy is below zero, the defect would form until it had moved the Fermi level.", "At a charge of 0 the defect can capture an electron from the conduction-band bottom, which frees 4.12 eV. Its luminescence isn't settled, since its levels aren't, so these numbers are only for information. The atoms then move, by 3.5 amu^½ Å in mass-weighted distance, and give 1.18 eV to phonons, so the emission peaks at 2.94 eV. Of that relaxation, 0.39 eV is the correction for the cell's size, mostly for the ions' polarisation beyond it. The motion and its forces are only those within the cell. By the forces that set off that motion, the phonons' mean energy is 111 meV, and so the Huang–Rhys factor is 11. That makes the band 0.85 eV wide at half its height in the cold, and 0.86 eV at 300 K. The two states' parabolas cross 1.8 eV up, which is the classical barrier to capture without light. Any error in HSE06's gap passes into these energies.", "At a charge of +2, +1, 0, −1, −2 and −4 at least one starting structure didn't settle, or rearranged the whole cell, and is left out. Where Fe has a partly filled d or f shell, its levels are less sure, since r²SCAN misplaces such a shell.", "These further numbers aren't settled. Another state at a charge of −1 isn't counted, since the whole cell rearranged. If it is counted, then by r²SCAN+rVV10's own states, at 0 and −1, (0/−1) lies 1.22 eV above the valence-band top. The formation energy in mid-gap is then 0.06 eV, under the conditions of growth that favour the defect most.", "The remaining notes are on the crystal's structure and ground state.", "Learned potentials relaxed some other structures of this formula and put them higher, and DFT didn't calculate them, so one may still be lower."]}, "run_times": {"this_property": ["Our DFT code, r²SCAN single point, 2 runs (64 atoms): 8 s (18 k-points) and 14 s (60 k-points) on 16 vCPUs (AMD EPYC).", "Our DFT code, r²SCAN single point with band energies, 3 runs (64 atoms): from 18 s (32 k-points, bands at 4 k-points) to 28 s (18 k-points, bands at 43 k-points) on 16 vCPUs, summing to 67 s.", "Our DFT code, HSE06 single point with band energies (64 atoms, 8 k-points, bands at 1 k-point): 7.8 min on 16 vCPUs (Intel Xeon).", "Our DFT code, r²SCAN DFPT Γ-point phonons, permittivity and Born charges with their ground state (64 atoms, 18 k-points, further k-points of its own for the field's response): 2.4 min on 16 vCPUs (AMD EPYC).", "pydefect, finite-size charge corrections, 6 runs: 2 to 3 s each on 4 vCPUs (AMD EPYC), summing to 16 s.", "Its runs, timed or not, include those on the perfect crystal, and any on an element, but not those behind its hull of competing phases."]}}